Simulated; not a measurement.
{"material": "amorphous C₅₁H₃₁Si₁₈ at 1.798 g/cm³", "family": "covalent amorphous films", "design": {"base": "C", "second": "H", "second_percent": 31, "third": "Si", "third_percent": 18, "fourth": null, "fourth_percent": 0, "packing": 73}, "nominal_atomic_percent": {"C": 51.0, "H": 31.0, "Si": 18.0}, "method": "One cell of this glass, which learned potentials quenched from the melt and DFT then relaxed. One cell's values scatter about the glass's. Springs hindered gas molecules from forming while it was hot, and where there is Si they also hinder any O from bonding to C or H. The density is an input. So fast a quench leaves far more dangling bonds than a real film has, and the composition may really crystallise or unmix. VASP then calculated the cells in r²SCAN+rVV10 at one k-point, without spin. A cell counts as relaxed if no force is over 0.15 eV/Å. A learned potential proposes how the ions follow a strain or a field, and directions in which it slides are pinned. That can leave one cell's modulus a fifth too high. The moduli are Voigt's averages, an upper bound. Neighbours are counted within 0.4 Å of the sum of their covalent radii but not across four-membered rings, and their means are over the atoms other than hydrogen. The mean bond length averages each kind of bond's median, and leaves out bonds to hydrogen. The formation energy is from the elements' crystals and molecules, whose runs had their own cutoff and k-meshes, with no correction. The electrons' responses are plain r²SCAN's. The spectrum is of independent electrons on a finer mesh, with the empty bands raised by HSE06's shift. The index is at 633 nm, from ε∞ in a finite field, with that spectrum's dispersion. A defect's absorption can pull a cell's index below √ε∞.", "check_against_measurements": {"summary": "Against measurements on deposited films, at their measured densities, this method's mean error, and its root-mean-square error in a change, were: Young's modulus 15% high and 31% (9 cases, and 4 with no value); index 31% high and 76% (10 cases, and 7 with no value); dielectric constant κ 4% low and 23% (13 cases, and 1 with no value). Over amorphous materials of all sorts, they were 1% high and 2% for 50 bond lengths, and 1% high and 13% for 53 coordination numbers. The index did no better than predicting no change. No formation energy or thermal conductivity was compared.", "properties": {"Young's modulus": {"bar": "missed, with an error in a change of 31%, against a bar of 22% and 143% for predicting no change", "least_change_taken_as_resolved": "37%"}, "dielectric constant κ": {"bar": "missed, with an error in a change of 23%, against a bar of 15% and 40% for predicting no change", "least_change_taken_as_resolved": "27%"}, "mean bond length": {"bar": "missed, with an error in a change of 2.7% among films, against a bar of 2% and 22% for predicting no change", "least_change_taken_as_resolved": "4%"}, "mean coordination number": {"bar": "missed, with an error in a change of 13% (15% among films), against a bar of 10% and 69% for predicting no change", "least_change_taken_as_resolved": "17%"}}, "failed": {"refractive index": "an error in a change of 76%, against a bar of 3.5% and 18% for predicting no change"}}, "atoms_in_the_cell": {"C": 65, "H": 40, "Si": 23}, "density_g_per_cm3": 1.798, "youngs_modulus_gpa": 103.53, "mean_coordination": 3.818, "mean_bond_length_angstrom": 1.781, "formation_energy_ev_per_atom": 0.209, "pressure_gpa": -1.984, "bulk_modulus_gpa": 57.168, "shear_modulus_gpa": 43.203, "hse06_gap_between_levels_at_gamma_ev": 0.492, "failures": ["It gave no response to a field. Its gap in r²SCAN is under 0.25 eV, which is too narrow for a finite field."], "structure_from_the_learned_potential": {"cubic_cell_side_angstrom": 11.065, "positions_angstrom": {"C": [[3.581, 7.027, 4.473], [2.819, 2.582, 1.445], [8.582, 6.033, 7.638], [8.865, 8.237, 9.772], [2.394, 1.834, 0.227], [0.5, 7.063, 8.546], [2.854, 6.024, 2.065], [6.029, 5.221, 0.181], [10.044, 8.737, 1.331], [1.813, 10.127, 1.918], [2.57, 7.639, 2.393], [8.635, 2.209, 2.699], [0.427, 3.966, 7.978], [8.112, 10.412, 1.349], [10.815, 2.891, 1.79], [2.791, 4.903, 10.275], [4.707, 7.163, 9.535], [1.482, 5.461, 1.729], [8.584, 4.567, 2.558], [0.432, 6.321, 2.632], [9.558, 5.466, 10.131], [2.492, 8.8, 1.299], [4.669, 4.318, 4.45], [4.764, 1.964, 10.506], [5.173, 2.505, 0.659], [2.697, 10.742, 3.068], [6.388, 5.387, 9.775], [3.455, 1.628, 10.26], [7.014, 7.383, 3.094], [6.207, 6.779, 0.686], [9.404, 2.579, 8.285], [10.899, 5.935, 5.785], [9.523, 4.214, 3.719], [1.552, 7.315, 9.544], [2.891, 1.832, 8.896], [10.187, 3.478, 7.271], [9.28, 4.823, 1.287], [5.428, 9.785, 1.86], [3.832, 9.291, 6.347], [4.809, 9.867, 5.254], [7.863, 2.557, 10.337], [6.583, 10.835, 1.637], [8.271, 3.183, 9.058], [1.127, 7.63, 3.098], [10.25, 3.965, 0.82], [4.173, 2.815, 1.618], [8.469, 8.826, 1.598], [3.549, 7.985, 3.461], [8.673, 10.824, 10.958], [2.85, 6.068, 7.234], [10.319, 10.562, 3.659], [8.58, 4.175, 4.964], [1.652, 4.184, 4.041], [0.651, 10.198, 10.332], [10.716, 4.498, 10.511], [5.754, 6.297, 9.003], [6.173, 6.771, 2.167], [7.854, 3.227, 2.224], [10.631, 1.386, 1.233], [10.472, 2.155, 9.321], [9.074, 5.982, 0.414], [9.924, 2.849, 3.176], [8.049, 8.276, 2.909], [4.795, 7.303, 0.024], [0.252, 3.481, 9.494]], "H": [[1.224, 3.324, 7.576], [10.505, 2.251, 3.881], [9.038, 1.683, 7.762], [4.435, 3.259, 4.566], [6.295, 0.433, 0.828], [2.149, 1.1, 8.571], [10.998, 0.174, 4.184], [10.486, 2.826, 6.443], [3.015, 0.689, 2.802], [5.571, 4.392, 3.838], [8.222, 8.797, 9.087], [4.199, 9.549, 7.344], [3.63, 2.009, 8.119], [7.241, 1.672, 10.117], [1.772, 3.452, 4.846], [7.908, 5.38, 2.782], [6.597, 0.424, 2.511], [4.952, 4.712, 5.429], [6.808, 7.102, 4.123], [1.284, 7.599, 4.176], [0.058, 1.41, 8.856], [7.884, 6.712, 7.149], [8.287, 3.151, 5.216], [2.128, 10.848, 3.997], [5.928, 8.831, 1.999], [8.597, 8.574, 3.791], [2.846, 9.767, 6.283], [7.654, 4.69, 4.711], [4.73, 8.131, 9.024], [10.59, 6.986, 5.72], [5.774, 9.358, 5.349], [5.474, 6.07, 2.601], [4.5, 3.347, 2.497], [9.683, 10.1, 4.416], [0.701, 10.591, 9.315], [6.066, 6.469, 7.979], [3.377, 5.18, 6.865], [5.442, 1.944, 9.662], [7.888, 10.69, 10.208], [5.004, 10.912, 5.513]], "Si": [[0.242, 9.304, 2.608], [2.055, 3.199, 9.928], [9.772, 6.88, 8.884], [3.193, 5.321, 3.826], [6.779, 3.434, 0.675], [9.978, 9.501, 10.692], [3.531, 7.432, 6.152], [10.536, 6.956, 1.178], [4.238, 9.697, 3.427], [0.055, 5.218, 4.092], [3.064, 6.326, 9.069], [8.015, 4.93, 9.036], [7.938, 7.502, 0.253], [9.455, 1.502, 10.81], [0.937, 5.787, 7.304], [4.199, 9.036, 0.516], [9.429, 4.944, 6.419], [4.021, 5.602, 0.525], [1.115, 0.407, 0.644], [1.961, 8.858, 10.531], [1.481, 3.595, 2.268], [1.118, 5.783, 10.964], [9.316, 0.483, 2.346]]}}, "structure_relaxed_by_dft": {"cubic_cell_side_angstrom": 11.065, "positions_angstrom": {"C": [[3.636, 6.98, 4.438], [2.804, 2.548, 1.437], [8.601, 6.044, 7.638], [8.832, 8.241, 9.778], [2.393, 1.784, 0.265], [0.481, 7.079, 8.512], [2.872, 5.985, 2.019], [6.016, 5.23, 0.178], [10.007, 8.748, 1.343], [1.82, 10.098, 1.899], [2.592, 7.597, 2.353], [8.606, 2.18, 2.721], [0.455, 3.948, 7.963], [8.086, 10.412, 1.324], [10.762, 2.871, 1.805], [2.816, 4.917, 10.23], [4.721, 7.177, 9.475], [1.497, 5.428, 1.675], [8.546, 4.554, 2.554], [0.456, 6.308, 2.562], [9.573, 5.488, 10.136], [2.505, 8.754, 1.274], [4.636, 4.215, 4.444], [4.734, 1.951, 10.501], [5.144, 2.549, 0.617], [2.688, 10.671, 3.071], [6.395, 5.394, 9.766], [3.401, 1.607, 10.285], [6.929, 7.424, 3.11], [6.147, 6.8, 0.67], [9.416, 2.551, 8.249], [10.893, 5.924, 5.756], [9.494, 4.208, 3.711], [1.559, 7.32, 9.497], [2.846, 1.765, 8.916], [10.209, 3.461, 7.254], [9.237, 4.804, 1.273], [5.428, 9.816, 1.785], [3.844, 9.307, 6.277], [4.846, 9.865, 5.187], [7.852, 2.553, 10.304], [6.555, 10.868, 1.488], [8.278, 3.193, 9.008], [1.179, 7.596, 3.072], [10.197, 3.933, 0.813], [4.15, 2.874, 1.573], [8.424, 8.843, 1.598], [3.672, 7.908, 3.367], [8.663, 10.832, 10.938], [2.837, 6.067, 7.187], [10.312, 10.543, 3.671], [8.552, 4.176, 4.965], [1.635, 4.18, 4.025], [0.626, 10.181, 10.325], [10.736, 4.497, 10.506], [5.781, 6.301, 8.976], [6.027, 6.837, 2.19], [7.836, 3.204, 2.23], [10.599, 1.357, 1.24], [10.471, 2.139, 9.301], [9.084, 6.01, 0.453], [9.913, 2.839, 3.181], [7.96, 8.319, 2.923], [4.783, 7.314, 11.034], [0.234, 3.463, 9.489]], "H": [[1.255, 3.293, 7.571], [10.497, 2.255, 3.906], [9.061, 1.642, 7.726], [4.398, 3.147, 4.484], [6.307, 0.31, 0.555], [2.055, 1.072, 8.624], [10.997, 0.16, 4.189], [10.513, 2.823, 6.41], [2.966, 0.657, 2.895], [5.576, 4.329, 3.893], [8.187, 8.804, 9.094], [4.203, 9.571, 7.28], [3.596, 1.893, 8.137], [7.23, 1.667, 10.073], [1.735, 3.448, 4.837], [7.858, 5.363, 2.786], [6.511, 0.59, 2.251], [4.856, 4.552, 5.465], [6.73, 7.144, 4.147], [1.328, 7.547, 4.156], [0.057, 1.378, 8.859], [7.902, 6.721, 7.139], [8.252, 3.154, 5.228], [2.136, 10.683, 4.025], [5.93, 8.863, 1.904], [8.476, 8.648, 3.824], [2.869, 9.811, 6.187], [7.626, 4.703, 4.717], [4.767, 8.149, 8.96], [10.582, 6.979, 5.716], [5.812, 9.354, 5.292], [5.474, 6.001, 2.606], [4.465, 3.464, 2.419], [9.688, 10.071, 4.437], [0.671, 10.571, 9.302], [6.133, 6.475, 7.962], [3.362, 5.174, 6.819], [5.41, 1.879, 9.653], [7.877, 10.692, 10.185], [5.038, 10.919, 5.431]], "Si": [[0.231, 9.284, 2.604], [2.075, 3.256, 9.863], [9.765, 6.905, 8.886], [3.199, 5.281, 3.799], [6.814, 3.437, 0.635], [9.946, 9.495, 10.697], [3.511, 7.444, 6.096], [10.55, 6.985, 1.115], [4.289, 9.669, 3.353], [0.038, 5.23, 4.045], [3.079, 6.338, 9.017], [8.05, 4.944, 9.053], [7.912, 7.495, 0.27], [9.433, 1.51, 10.801], [0.926, 5.775, 7.278], [4.172, 9.069, 0.448], [9.422, 4.94, 6.417], [4.035, 5.616, 0.484], [1.058, 0.366, 0.649], [1.933, 8.841, 10.523], [1.43, 3.585, 2.258], [1.122, 5.783, 10.914], [9.291, 0.454, 2.354]]}}, "run_times": ["melt and quenches on learned NEPs in LAMMPS, and an anneal on PET-MAD-S 1.6, 6 runs (128 to 130 atoms): 7,028 to 9,082 s each on 4 vCPUs (AMD EPYC).", "r²SCAN+rVV10 relaxation in VASP, 5 runs (128 to 130 atoms): 439 to 4,230 s each on 16 vCPUs (AMD EPYC, Intel Xeon).", "r²SCAN response to a field in VASP, with no result, 3 runs: 76 to 613 s each on 16 vCPUs (AMD EPYC, Intel Xeon).", "r²SCAN+rVV10 elastic constants in VASP, 5 runs (128 to 130 atoms): 826 to 2,808 s each on 16 vCPUs (AMD EPYC, Intel Xeon).", "HSE06 levels in VASP, 4 runs (128 to 130 atoms): 114 to 703 s each on 16 vCPUs (AMD EPYC).", "r²SCAN optical spectrum in VASP, 4 runs (128 to 130 atoms): 326 to 784 s each on 16 vCPUs (AMD EPYC, Intel Xeon).", "r²SCAN response to a field in VASP (130 atoms): 1,872 s on 16 vCPUs (Intel Xeon).", "r²SCAN response to a field in VASP (again, by damped steps, as the Born charges had missed their sum rule) (130 atoms): 12,371 s on 16 vCPUs (AMD EPYC).", "r²SCAN+rVV10 force constants in VASP (130 atoms): 831 s on 16 vCPUs (AMD EPYC)."]}